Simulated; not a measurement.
{"formula": "Ag6MnF12", "space_group": "R-3", "property": "relaxed structure and formation energy", "method": {"name": "r²SCAN", "program": "dft", "known_error": "On oxides and halides in our tests, it missed measured formation enthalpies by 0.07 eV per atom and volumes by 1% on average. Its competing phases and elements may have used any of our builds. Put on one zero, their energies agreed within 0.13 meV per atom in nine of ten, but about one magnetic run in fifty ended in another state."}, "notes": ["A learned potential took the relaxation's first steps, and DFT finished it. No distortion of lower symmetry was looked for, except any that an order of spins or orbitals brings, so the crystal may be unstable against one.", "The hull is built from a list of measured and predicted phases of these elements, in the same method. Most of those were relaxed by a learned potential and then loosely by DFT, which in a few left the potential's cell as it was.", "In our tests the cohesive energies of 22 transition metals missed by 0.4 eV per atom on average, and a compound carries its elements' errors in proportion.", "The states at the Fermi level are averaged over about 0.1 eV.", "A label such as F1 counts that element's sites, in the structure's order.", "The formation energy is relative to fcc Ag, antiferromagnetic δ-Mn (lower in r²SCAN than its usual form) and F₂ molecules.", "Our list of phases has no other structure of this formula, so none was compared.", "Without a U, r²SCAN can turn an insulating oxide or halide with moments into a metal.", "r²SCAN can give a metal moments that are too large, or that the real one lacks, and can choose the wrong order."], "values": {"formation_energy_eV_per_atom": -1.647, "energy_above_hull_meV_per_atom": 7, "cohesive_energy_eV_per_atom": 3.28, "band_gap_eV": 0.0, "states_at_fermi_level_per_eV_per_atom": 0.4, "unenhanced_sommerfeld_coefficient_mJ_per_K2_per_mol_of_atoms": 0.95, "density_g_per_cm3": 5.59, "volume_Å3_per_atom": 14.53, "magnetic_order": "ferromagnetic", "kind_of_order_is_decided_in_this_method": true, "net_moment_μB_per_formula_unit": 1.0, "dimensions_of_bonding": 3, "is_polar": false, "nearest_neighbours_Å": {"Mn–F": 1.82, "Ag–F": 2.17}, "neighbours": {"Ag": "7 F at 2.17 to 2.81 Å", "Mn": "6 F at 1.82 Å [MnF₆ octahedron]", "F1": "4 Ag at 2.17 to 2.47 Å", "F2": "1 Mn at 1.82 Å and 3 Ag (1 at 2.43, 1 at 2.68 and 1 at 2.81 Å)"}, "shortest_distances_of_other_pairs_Å": {"Ag–Ag": 3.69, "Ag–Mn": 3.72}, "lowest_mixture_of_other_formulas": [{"formula": "Ag3MnF8", "space_group": "R-3", "share_of_atoms": 0.632, "formation_energy_eV_per_atom": -1.896, "structure_is_by_analogy": true}, {"formula": "Ag3F4", "space_group": "I-42d", "share_of_atoms": 0.368, "formation_energy_eV_per_atom": -1.241, "structure_is_by_analogy": true}], "energy_above_that_mixture_meV_per_atom": 7}, "structure": {"cell": {"a": 10.011, "c": 9.545}, "sites": [["Ag", "18f", 0.0435, 0.2477, 0.6528], ["Mn", "3a", 0, 0, 0], ["F", "18f", 0.0225, 0.2341, 0.3998], ["F", "18f", 0.0561, 0.1703, 0.8921]], "relaxed_in": "r²SCAN", "before_relaxation": {"source": "a calculated one from the Alexandria database", "space_group": "R-3", "cell": {"a": 10.335, "c": 9.511}, "sites": [["Ag", "18f", 0.0448, 0.2474, 0.6542], ["Mn", "3a", 0, 0, 0], ["F", "18f", 0.018, 0.2366, 0.403], ["F", "18f", 0.0493, 0.1689, 0.8873]]}}, "notes_on_the_results": {"notes": ["Through its 7 F, Ag shares edges with 8 Ag and 1 Mn, and corners with 2 Ag and 1 Mn. Through its 6 F, Mn shares edges with 6 Ag, and corners with 6 Ag.", "The relaxed crystal is itself among the listed phases, one from Alexandria.", "Its Fermi level lies about 0.3 eV below a gap of about 1.1 eV, with 2 holes between them for every 19 atoms."]}, "run_times": {"relaxation_and_ground_state": ["The learned potential PET-OMat, first guess at the structure, which DFT may not use (19 atoms): 11 s on 4 vCPUs (AMD EPYC).", "r²SCAN single point, 2 runs (19 atoms): 13 s (5×5×5 k-mesh, light settings) and 16 s (54 k-points, spin-polarised) on 4 vCPUs (AMD EPYC).", "r²SCAN single point, 36 runs (spin-polarised): from 7 s (19 atoms, 128 k-points, light settings) to 2.0 min (19 atoms, 5×5×5 k-mesh, light settings) on 16 vCPUs, summing to 14 min.", "r²SCAN relaxation, 2 runs (spin-polarised): 29 s (19 atoms, 160 k-points, 7 steps) and 70 s (38 atoms, 162 k-points, 5 steps) on 16 vCPUs.", "r²SCAN single point with band energies, 2 runs (19 atoms, 324 k-points, spin-polarised): 27 s (bands at 6 k-points) and 35 s (bands at 156 k-points) on 16 vCPUs (AMD EPYC).", "Together these used 4.6 vCPU-hours."]}}